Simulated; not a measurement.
{"material": "amorphous SiO₂/largely crystalline HfO₂ with an oxide layer of 50% Lu and 50% Mo", "family": "dipole layers between amorphous silica and largely crystalline hafnia", "design": {"dopant": "Lu", "codopant": "Mo", "share": 50}, "added_cations_1e14_per_cm2": {"Lu": 3.63, "Mo": 3.63}, "method": "Learned potentials made this structure. NEP89 quenched the two films, and PET-MAD relaxed them, and then, with every mass set to 25 u, melted the middle of the stack at 5000 K, held it at 3200 K for 4.5 ps, cooled it to 1400 K in 9 ps and then to 100 K, and relaxed it. r²SCAN at 500 eV (PAW, Γ point, dipole correction) then relaxed it for up to 12 steps, towards 0.12 eV/Å. Atoms tagged 0 stayed where the potentials put them, and those tagged 2 moved as one body. The undoped stacks' and crystalline oxides' values were calculated beforehand in the DFT code, with the same PAW files. A threshold shift is the vacuum step of a blank, which is the same stack with a layer of HfO₂, less this stack's.", "check_against_measurements": "This method missed its check: for six elements, differences between mean shifts were 0.32 V off, where 0.25 was allowed and predicting no change gives 0.44. That supports a large change's direction, and not its size. The other quantities are unchecked. No measured shift was compared for Lu. No measured shift was compared for Mo.", "limits": "There is no silicon channel, gate metal or fixed charge, and the layer was put at the interface by hand. The potentials have no explicit long-range electrostatics. PET-MAD's energies favour large dipoles more than r²SCAN's do, so it probably exaggerates differences between layers. The slab's free faces can set its gap. The melt's height is fixed by an assumed volume for each oxide, which the added thickness mostly repeats.", "note": "This is one small glass. Its step scatters from glass to glass by 0.6 to 1.2 V, depending on the layer, so only the mean of many is a prediction. A state's shares are as the DFT code divides it among the atoms, and another division would give other shares.", "zero_of_the_shifts": "The blank only adds HfO₂ to HfO₂, which should shift nothing, yet its vacuum step lies 0.26 ± 0.05 V from that of the stack with no layer, for an unknown cause. So the zero of these shifts is unsure by about that much, and those from the blank were mostly more negative than the measured ones. This layer's mean shift is negative from the blank and positive from the stack with no layer, so the calculation doesn't show which way it moves a threshold.", "threshold_shift_of_all_cells_V": {"mean": -0.122, "standard_error": 0.081, "cells": 127, "mean_from_the_stack_with_no_layer": 0.147}, "r2SCAN": {"vacuum_step_hafnia_less_silica_eV": -0.885, "slab_gap_eV": 2.942, "highest_filled_state_shares": {"O": 0.95, "Si": 0.0, "Hf": 0.05, "Mo": 0.0, "Lu": 0.0}, "lowest_empty_state_shares": {"O": 0.38, "Si": 0.0, "Hf": 0.01, "Mo": 0.57, "Lu": 0.03}, "threshold_shift_V": -0.635, "largest_force_left_eV_per_angstrom": 0.11, "dopants": {"Lu": {"effective_coordination_number": 5.15, "oxygen_bond_angstrom": 2.183, "share_of_its_oxygens_on_Si": 0.33, "share_of_its_oxygens_on_Hf": 0.44}, "Mo": {"effective_coordination_number": 3.87, "oxygen_bond_angstrom": 1.789, "share_of_its_oxygens_on_Si": 0.12, "share_of_its_oxygens_on_Hf": 0.31}}, "Si_O_Si_bridges": 45, "oxygens_on_one_Si": 6, "O_O_bonds": 0}, "structure_from_the_learned_potentials": {"cell_angstrom": [10.5, 10.5, 30.0], "elements": "O Si O Si O O O Si O O Si Si O O Si Si O Si O Si O O O O O O Si O O Si Si O Si O O O O O O O O O Si O Si Si Si Si O O O O O O O O Si Si O O O O Si Si O O Si O O O O Si O O Hf O Hf O O O O O O O Hf Hf O Hf O O O O O O O O O O O Hf O Hf O O O Hf Hf O Hf O Hf O O O O Hf O O O O O Hf Hf Hf O Hf O Hf O O O O O Hf Hf O Hf Hf Hf O Hf O Hf O O O Mo O O O O Mo Mo Lu O O O O Lu O Lu O Lu O O O O Mo O O", "tags": "10011010111001110001011000111001110010000001100101111000100010110011111012112111111111122212211122222221211122212221212122211111222121122221112211111111111111111111111111", "positions_angstrom": [[6.177, 1.253, 12.464], [8.084, 5.656, 6.596], [2.458, 1.23, 7.792], [0.4, 1.727, 12.036], [4.025, 6.021, 9.887], [4.621, 7.228, 5.501], [2.468, 3.007, 9.838], [8.967, 0.831, 7.18], [3.859, 7.071, 12.253], [5.455, 8.193, 10.474], [2.856, 3.266, 11.386], [7.81, 8.662, 6.797], [7.625, 8.585, 8.43], [8.39, 7.101, 10.399], [3.041, 6.233, 11.17], [6.456, 9.08, 9.543], [8.011, 5.58, 8.224], [2.859, 3.557, 5.763], [8.404, 7.239, 6.269], [7.761, 6.649, 13.307], [5.014, 1.647, 7.238], [5.482, 8.799, 13.227], [9.712, 2.87, 12.066], [6.356, 9.006, 6.165], [0.539, 3.223, 7.96], [4.599, 8.04, 7.964], [5.946, 2.453, 11.372], [9.135, 4.657, 10.393], [6.487, 6.606, 12.318], [5.016, 5.669, 5.915], [3.93, 6.607, 8.39], [7.458, 9.571, 10.756], [1.234, 7.389, 9.204], [2.563, 4.814, 11.734], [9.648, 1.973, 6.231], [4.716, 5.544, 7.493], [0.648, 0.973, 10.573], [10.43, 6.488, 8.948], [6.643, 5.344, 5.831], [5.637, 10.237, 8.754], [2.336, 6.854, 8.148], [2.965, 3.714, 7.374], [6.07, 1.26, 8.385], [7.12, 3.525, 11.69], [5.326, 7.734, 12.067], [10.417, 3.417, 6.442], [4.815, 8.59, 6.435], [8.6, 8.493, 11.14], [9.85, 0.458, 8.474], [9.933, 9.319, 10.889], [6.528, 2.441, 14.839], [1.852, 2.41, 12.309], [1.751, 7.1, 10.712], [3.967, 4.629, 5.168], [7.546, 1.38, 7.738], [0.984, 8.976, 9.04], [6.299, 1.017, 14.059], [3.644, 0.997, 6.65], [3.87, 9.921, 6.22], [9.304, 4.615, 6.211], [4.42, 2.932, 11.581], [1.226, 3.705, 5.459], [8.998, 5.941, 9.452], [8.648, 4.07, 11.822], [8.76, 9.914, 6.392], [3.258, 1.998, 5.403], [0.126, 10.216, 9.692], [5.006, 0.324, 14.811], [6.066, 2.054, 9.798], [8.614, 5.298, 12.943], [7.464, 10.448, 14.492], [2.073, 2.758, 8.326], [5.103, 7.351, 16.623], [3.234, 9.074, 23.01], [8.689, 3.572, 19.256], [10.364, 8.858, 15.549], [1.482, 7.96, 23.296], [1.511, 5.162, 21.029], [1.48, 10.417, 20.988], [3.831, 2.442, 15.01], [3.406, 5.005, 15.951], [8.274, 4.544, 17.441], [5.01, 7.714, 21.132], [10.386, 4.856, 19.139], [3.234, 1.036, 20.73], [3.255, 6.291, 20.736], [6.767, 2.703, 19.347], [10.232, 0.047, 24.399], [8.481, 4.144, 24.825], [4.98, 4.144, 24.832], [3.423, 7.639, 19.208], [8.484, 1.338, 24.774], [1.484, 9.398, 24.822], [3.203, 10.116, 19.215], [3.097, 5.015, 18.951], [1.454, 2.436, 21.216], [10.231, 9.074, 23.009], [8.481, 9.396, 24.825], [4.981, 6.587, 24.775], [3.233, 5.294, 24.401], [10.229, 1.297, 22.814], [3.234, 0.043, 24.401], [1.479, 6.588, 24.768], [10.257, 10.024, 19.144], [1.478, 1.34, 24.771], [10.243, 0.999, 20.703], [10.186, 6.236, 20.652], [8.577, 2.442, 21.112], [6.732, 0.045, 24.401], [3.234, 3.824, 23.01], [8.48, 2.709, 23.299], [8.5, 7.665, 21.102], [6.728, 3.825, 23.011], [3.234, 1.297, 22.819], [4.982, 9.395, 24.828], [1.496, 3.694, 19.626], [6.726, 6.548, 22.819], [1.48, 7.689, 21.086], [6.729, 9.076, 23.009], [4.88, 5.08, 20.975], [10.232, 6.546, 22.814], [8.48, 7.96, 23.298], [6.73, 5.293, 24.403], [1.525, 8.972, 19.502], [9.156, 3.379, 15.028], [8.459, 8.964, 19.499], [4.968, 2.428, 21.133], [5.047, 9.13, 19.374], [1.485, 4.146, 24.824], [3.233, 6.547, 22.817], [4.985, 1.338, 24.777], [10.241, 7.544, 19.093], [8.483, 6.585, 24.768], [4.917, 3.635, 19.401], [6.564, 6.283, 20.624], [10.233, 3.822, 23.009], [4.982, 7.957, 23.3], [1.484, 2.708, 23.297], [10.233, 5.294, 24.398], [7.45, 7.098, 14.83], [6.796, 1.139, 20.688], [5.009, 10.072, 17.206], [4.981, 2.707, 23.301], [6.73, 1.299, 22.817], [8.516, 8.134, 17.393], [8.654, 8.059, 12.746], [7.874, 3.239, 16.108], [0.006, 0.652, 13.144], [10.366, 2.37, 19.183], [8.508, 10.418, 20.975], [1.581, 8.057, 17.456], [4.218, 1.092, 16.506], [10.294, 7.74, 16.945], [6.939, 6.366, 17.186], [10.317, 6.183, 16.317], [8.26, 1.939, 17.172], [8.33, 5.165, 20.53], [2.582, 0.868, 16.807], [5.9, 8.825, 15.245], [4.884, 2.497, 17.412], [3.276, 6.593, 17.351], [6.838, 10.214, 19.159], [9.361, 9.769, 13.993], [3.141, 2.471, 19.31], [6.27, 4.588, 15.991], [6.019, 5.278, 18.808], [4.79, 4.661, 13.604], [4.663, 4.037, 15.151], [5.036, 10.449, 20.887], [6.698, 7.692, 19.141]]}, "structure_after_r2SCAN": {"cell_angstrom": [10.5, 10.5, 30.0], "elements": "O Si O Si O O O Si O O Si Si O O Si Si O Si O Si O O O O O O Si O O Si Si O Si O O O O O O O O O Si O Si Si Si Si O O O O O O O O Si Si O O O O Si Si O O Si O O O O Si O O Hf O Hf O O O O O O O Hf Hf O Hf O O O O O O O O O O O Hf O Hf O O O Hf Hf O Hf O Hf O O O O Hf O O O O O Hf Hf Hf O Hf O Hf O O O O O Hf Hf O Hf Hf Hf O Hf O Hf O O O Mo O O O O Mo Mo Lu O O O O Lu O Lu O Lu O O O O Mo O O", "tags": "10011010111001110001011000111001110010000001100101111000100010110011111012112111111111122212211122222221211122212221212122211111222121122221112211111111111111111111111111", "positions_angstrom": [[6.262, 1.208, 12.348], [8.084, 5.656, 6.596], [2.458, 1.23, 7.792], [0.476, 1.729, 12.006], [4.046, 6.023, 9.882], [4.621, 7.228, 5.501], [2.491, 3.032, 9.827], [8.967, 0.831, 7.18], [3.915, 7.052, 12.257], [5.478, 8.195, 10.487], [2.911, 3.273, 11.371], [7.81, 8.662, 6.797], [7.625, 8.585, 8.43], [8.403, 7.116, 10.37], [3.075, 6.235, 11.172], [6.467, 9.084, 9.547], [8.011, 5.58, 8.224], [2.859, 3.557, 5.763], [8.404, 7.239, 6.269], [7.869, 6.637, 13.26], [5.014, 1.647, 7.238], [5.547, 8.746, 13.261], [9.762, 2.834, 12.006], [6.356, 9.006, 6.165], [0.539, 3.223, 7.96], [4.599, 8.04, 7.964], [5.995, 2.46, 11.334], [9.173, 4.651, 10.367], [6.576, 6.612, 12.294], [5.016, 5.669, 5.915], [3.93, 6.607, 8.39], [7.479, 9.576, 10.748], [1.237, 7.386, 9.209], [2.621, 4.815, 11.745], [9.648, 1.973, 6.231], [4.716, 5.544, 7.493], [0.714, 0.979, 10.538], [10.43, 6.488, 8.948], [6.643, 5.344, 5.831], [5.637, 10.237, 8.754], [2.336, 6.854, 8.148], [2.965, 3.714, 7.374], [6.07, 1.26, 8.385], [7.177, 3.517, 11.653], [5.384, 7.712, 12.078], [10.417, 3.417, 6.442], [4.815, 8.59, 6.435], [8.627, 8.502, 11.116], [9.85, 0.458, 8.474], [9.95, 9.354, 10.893], [6.795, 2.427, 14.645], [1.918, 2.412, 12.294], [1.779, 7.1, 10.714], [3.967, 4.629, 5.168], [7.546, 1.38, 7.738], [0.984, 8.976, 9.04], [6.505, 0.984, 13.928], [3.644, 0.997, 6.65], [3.87, 9.921, 6.22], [9.304, 4.615, 6.211], [4.466, 2.921, 11.562], [1.226, 3.705, 5.459], [9.002, 5.94, 9.447], [8.705, 4.043, 11.791], [8.76, 9.914, 6.392], [3.258, 1.998, 5.403], [0.148, 10.23, 9.682], [5.227, 0.321, 14.723], [6.077, 2.094, 9.757], [8.693, 5.27, 12.91], [7.656, 10.388, 14.322], [2.073, 2.758, 8.326], [5.509, 7.36, 16.711], [3.685, 8.978, 22.906], [9.106, 3.557, 19.236], [10.728, 8.687, 15.367], [1.933, 7.864, 23.192], [1.974, 5.061, 20.93], [1.916, 10.336, 20.882], [4.132, 2.453, 14.93], [3.879, 5.033, 15.819], [8.719, 4.303, 17.328], [5.458, 7.626, 21.02], [10.817, 4.805, 19.074], [3.679, 0.95, 20.626], [3.696, 6.191, 20.637], [7.231, 2.554, 19.199], [10.684, -0.049, 24.295], [8.932, 4.049, 24.721], [5.431, 4.048, 24.728], [3.814, 7.566, 19.137], [8.935, 1.243, 24.67], [1.936, 9.303, 24.718], [3.647, 10.035, 19.118], [3.543, 4.942, 18.834], [1.889, 2.349, 21.096], [10.683, 8.979, 22.905], [8.932, 9.301, 24.72], [5.433, 6.492, 24.671], [3.685, 5.198, 24.297], [10.68, 1.202, 22.71], [3.685, -0.052, 24.297], [1.93, 6.493, 24.664], [10.697, 9.96, 19.034], [1.929, 1.244, 24.667], [10.68, 0.926, 20.587], [10.658, 6.186, 20.569], [9.006, 2.358, 21.022], [7.184, -0.051, 24.297], [3.686, 3.729, 22.906], [8.932, 2.613, 23.195], [8.973, 7.598, 21.004], [7.179, 3.73, 22.907], [3.685, 1.202, 22.715], [5.434, 9.3, 24.724], [1.932, 3.615, 19.513], [7.178, 6.452, 22.715], [1.91, 7.599, 20.995], [7.181, 8.98, 22.905], [5.324, 4.992, 20.865], [10.683, 6.451, 22.71], [8.932, 7.864, 23.194], [7.182, 5.198, 24.299], [1.96, 8.902, 19.411], [9.506, 3.301, 14.83], [8.908, 8.877, 19.395], [5.437, 2.335, 21.019], [5.48, 9.031, 19.268], [1.936, 4.051, 24.72], [3.684, 6.452, 22.713], [5.437, 1.243, 24.673], [10.711, 7.476, 18.988], [8.935, 6.49, 24.664], [5.39, 3.54, 19.294], [7.012, 6.202, 20.542], [10.684, 3.727, 22.905], [5.433, 7.862, 23.196], [1.935, 2.613, 23.193], [10.684, 5.199, 24.294], [7.638, 7.093, 14.794], [7.236, 1.029, 20.578], [5.397, 10.126, 17.1], [5.432, 2.612, 23.197], [7.182, 1.204, 22.713], [8.96, 8.013, 17.294], [8.75, 8.027, 12.698], [8.248, 3.11, 15.93], [0.145, 0.643, 13.116], [10.759, 2.316, 19.076], [8.95, 10.335, 20.859], [2.01, 8.069, 17.329], [4.556, 1.13, 16.42], [10.742, 7.66, 16.834], [7.368, 6.281, 17.089], [10.827, 6.072, 16.285], [8.5, 1.598, 16.684], [8.789, 5.103, 20.516], [2.937, 0.876, 16.777], [6.147, 8.84, 15.238], [5.276, 2.563, 17.27], [3.647, 6.548, 17.262], [7.271, 10.102, 19.046], [9.592, 9.688, 13.945], [3.598, 2.395, 19.225], [6.706, 4.55, 15.852], [6.569, 5.142, 18.746], [5.171, 4.607, 13.475], [5.083, 3.99, 15.031], [5.479, 10.354, 20.777], [7.165, 7.588, 19.056]]}, "run_times": ["melt and quench of 2 cells with the learned potential PET-MAD, 64 runs (170 atoms): 2,502 to 6,261 s each on 4 vCPUs (AMD EPYC, Intel Xeon).", "r²SCAN relaxation, 128 runs (170 atoms): 121 to 1,230 s each on 16 vCPUs (AMD EPYC, Intel Xeon).", "HSE06 single point, 4 runs (170 atoms): 420 to 879 s each on 16 vCPUs (AMD EPYC)."]}